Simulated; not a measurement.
{"material": "amorphous Si₅₀B₄₁Zr₉ oxide", "nominal_atomic_percent": {"B": 14.67, "O": 64.22, "Si": 17.89, "Zr": 3.22}, "how_its_cells_were_made": "The learned potential PET-MAD-S 1.6 cooled 6 melts of about 100 atoms (starting temperature 4200 to 4500 K) at 110 to 120 K/ps, with its pressure corrected to DFT's, to 45% of their starting temperature, and then to 300 K in a few ps. VASP, in r²SCAN+rVV10 without spin, then relaxed each glass's atoms and volume at 0 K. Springs kept the hot anions from pairing. So fast a quench leaves more disorder than a real glass has, and the composition may really crystallise or unmix.", "cell": "Number 5 of 6. One cell's values scatter about the glass's.", "atoms_in_the_cell": {"B": 16, "O": 66, "Si": 18, "Zr": 3}, "structure": {"method": "A learned potential's quench, last relaxed in r²SCAN+rVV10 by our DFT code.", "cubic_cell_side_angstrom": 11.42, "positions_angstrom": {"B": [[4.0, 5.04, 3.57], [10.48, 2.61, 1.61], [6.13, 6.86, 6.83], [8.63, 3.49, 11.23], [7.67, 0.36, 1.11], [7.85, 2.21, 9.36], [10.86, 7.3, 8.39], [2.96, 7.71, 0.45], [1.56, 8.61, 4.79], [4.22, 2.71, 4.16], [6.95, 10.16, 10.76], [4.45, 10.19, 6.74], [4.83, 9.04, 11.01], [4.5, 10.24, 4.26], [3.02, 3.8, 1.51], [10.47, 5.02, 5.42]], "O": [[4.22, 4.05, 4.47], [9.16, 8.99, 0.85], [10.02, 6.68, 11.31], [8.84, 0.5, 1.75], [4.83, 8.6, 9.71], [4.6, 10.79, 5.51], [7.75, 6.14, 10.01], [3.51, 4.78, 2.31], [1.73, 7.81, 0.99], [6.24, 6.51, 0.75], [8.53, 6.63, 2.04], [6.93, 3.12, 8.9], [4.21, 8.92, 4.13], [7.2, 9.66, 9.52], [5.05, 2.24, 3.19], [6.15, 5.51, 6.89], [10.67, 1.76, 7.53], [3.38, 1.89, 4.84], [10.6, 10.8, 10.13], [1.09, 9.64, 5.56], [10.43, 8.5, 8.86], [0.91, 2.75, 5.59], [9.51, 4.26, 10.41], [10.35, 4.1, 6.45], [0.88, 10.26, 8.18], [11.09, 3.15, 2.75], [6.49, 2.47, 5.98], [0.13, 5.85, 5.37], [3.22, 9.84, 7.21], [5.27, 5.04, 10.26], [10.18, 6.17, 8.74], [6.83, 0.54, 4.18], [8.19, 2.71, 3.96], [6.49, 7.59, 7.94], [4.67, 11.0, 3.14], [9.53, 5.14, 4.45], [2.25, 2.77, 2.02], [6.29, 7.73, 3.12], [1.21, 1.04, 3.68], [3.27, 3.87, 0.18], [7.81, 11.08, 11.31], [8.33, 2.24, 10.63], [11.3, 1.53, 1.21], [3.85, 3.39, 7.67], [9.78, 10.71, 7.59], [5.55, 10.02, 7.52], [9.37, 3.24, 1.18], [10.92, 7.57, 2.21], [2.07, 7.51, 5.42], [8.73, 1.0, 5.92], [0.54, 7.22, 7.58], [6.44, 0.77, 1.54], [5.76, 7.55, 5.71], [2.77, 5.06, 9.36], [1.12, 3.49, 8.06], [3.39, 6.52, 11.39], [0.27, 10.01, 1.51], [5.85, 9.81, 0.08], [1.51, 8.69, 3.45], [1.84, 0.49, 6.34], [2.37, 5.41, 6.81], [6.79, 5.14, 3.01], [3.79, 8.8, 0.43], [8.25, 1.21, 8.52], [7.46, 4.23, 0.33], [4.19, 6.34, 3.89]], "Si": [[9.36, 5.82, 10.1], [3.69, 5.14, 10.67], [1.74, 10.38, 6.84], [0.04, 3.03, 6.94], [1.85, 1.52, 5.13], [7.56, 1.69, 5.05], [0.91, 2.05, 2.48], [1.26, 6.47, 6.34], [9.34, 0.83, 7.4], [6.02, 8.95, 8.64], [2.54, 4.29, 7.97], [6.89, 6.55, 2.23], [6.67, 5.44, 11.0], [9.66, 7.51, 1.22], [5.11, 7.59, 4.24], [10.78, 10.08, 8.71], [5.75, 0.78, 3.0], [0.78, 8.57, 2.04]], "Zr": [[8.58, 4.3, 2.98], [5.8, 3.66, 7.38], [10.09, 10.75, 0.61]]}}, "density": {"method": "The volume that VASP's r²SCAN+rVV10 gave after the learned potential's quench.", "known_error": "It was 4% from the measured density (root mean square) in 45 oxide glasses and dense films.", "g_per_cm3": 2.24}, "thermal_conductivity": {"method": "Calculated by the harmonic theory of Allen and Feldman, in r²SCAN+rVV10 without spin, by our plane-wave PAW DFT code. That relaxed the cell's atoms again at its volume, to 0.003 eV/Å, and found its force constants by perturbation theory, at 500 eV and Γ. They were interpolated to 4×4×4 wavevectors, with the long-ranged forces of the Born charges. A mode's diffusivity sums its couplings to the others by the heat flux, and we gave that sum's delta function a Gaussian's standard deviation of 1.6 meV, which is four spacings of the lower half of the modes. The modes have Bose–Einstein statistics, and the structure is frozen at every temperature. Anharmonicity, the long free paths of sound waves, any electrons' heat and a film's interfaces are left out.", "known_error": "It usually reads low, and it failed its check on films. For about 55 bulk oxide glasses at room temperature, it gave a median 0.8 of the measured value, and 0.65 to 1.1 for eight in ten. About a quarter of those were measured as diffusivities, which we multiplied by our own heat capacities. For 19 oxide and nitride films the median was 0.8 too, but that range was 0.5 to 1.6, and it predicted the changes between one laboratory's films no better than assuming none. In–Zn and In–Ga–Zn oxides read 0.45 to 0.75, and no oxide of Hf or Zr could be checked. Other temperatures are nearly unchecked, and the cold values can be much lower still, as Si₃N₄'s was at 100 K.", "cautions": ["Some of these results are doubtful; see the notes after them."], "at_300_k_w_per_m_k": 0.654, "along_x_y_and_z_at_300_k_w_per_m_k": [0.646, 0.602, 0.714], "by_temperature_w_per_m_k": {"100 K": 0.353, "150 K": 0.465, "200 K": 0.546, "250 K": 0.606, "300 K": 0.654, "400 K": 0.724, "500 K": 0.772, "600 K": 0.806}, "notes_on_the_results": {"cautions": ["In this cell, some interpolated modes away from Γ are imaginary, and are left out."]}}, "dielectric_response": {"method": "Perturbation theory in r²SCAN+rVV10 by our DFT code, on a shifted 2×2×2 mesh, with the ions' part from the harmonic modes at Γ. One soft mode can dominate that part in a cell.", "known_error": "These weren't themselves checked against measurements. In 356 oxide cells both constants were a median 2% above those of a method in VASP, whose static constant erred by about 25% against measured oxides. That one was 1.6 to 1.8 times too high for five of nine films with much La or Zr, and only 0.4 to 0.6 of the four highest measured constants, those of Nb₂O₅, SrTa₂O₆, LaLuO₃ and a bismuth borate.", "electronic_dielectric_constant": 2.24, "static_dielectric_constant": 4.21, "mean_born_charges_e": {"B": 2.28, "O": -1.64, "Si": 3.29, "Zr": 4.15}}, "run_times": ["r²SCAN+rVV10 relaxation, perturbation theory with a field and Allen–Feldman sums in our DFT code (103 atoms): 489 s on 16 vCPUs (AMD EPYC)."]}